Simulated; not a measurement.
{"title": "Br₂ breaking the last Ge–Ge back bond of (*Ge)GeBr₃, on Ge(111), with one H on each top Ge atom", "sort": "cleavage of the last back bond", "process": "chemical etching, by neutral molecules or atoms in a vacuum, with no ions, light or solvent", "equation": "(*Ge)GeBr₃ + Br₂(g) → *GeBr + GeBr₄(g)", "notation": "A star marks an atom that is bound to the rest of the solid, a dot a dangling bond, and (g) one molecule or atom in the gas.", "surface": "Ge(111), with one H on each top Ge atom. In place of one H, a further Ge atom with Br, Br and Br was bound to the surface.", "molecules": ["Br₂, bromine"], "series": [{"series": "A molecule breaks one of a surface atom's bonds (the proton's relay: none; the surface: Ge(111), with one H on each top Ge atom; the site: 1; the bond: to *Ge (a back bond); the atom's end groups: Br₃; the atom's bonds to the solid: 1; the added atom: Ge)", "what_changes": "the etchant", "here": "Br₂"}, {"series": "A molecule breaks one of a surface atom's bonds (the etchant: X₂; the proton's relay: none; the surface: Ge(111), with one H on each top Ge atom; the site: 1; the bond: to *Ge (a back bond); the atom's end groups: X₃; the atom's bonds to the solid: 1; the added atom: Ge)", "what_changes": "the halogen X", "here": "Br"}], "method": {"slab": "The slab was cut from the bulk crystal, with 3 bilayers and an H-capped back. The lowest bilayer and its H are held. For this record DFT relaxed all but the 27 held atoms of the slab's 75 (Ge₅₅H₁₇Br₃), in a periodic cell of 12.00 by 12.00 Å at 120° (1.25 nm²) that is 25 Å high. The cell's sides and the held atoms' places were set beforehand, with our DFT code, another plane-wave PAW code.", "dft": "Plane-wave PAW DFT in VASP 6.6.1, with a cutoff of 500 eV, a 2×2 mesh of k-points shifted from Γ by 0.5 and 0.5 of a step, Gaussian smearing of 0.01 eV and a dipole correction. Each gas is one molecule in a box, at the same cutoff. The PAW datasets are VASP's Br_GW, Ge_GW, Ge_d and H_GW, whose projectors are applied in real space on slabs. Of an element's two, the one with the d shell as valence is for its atoms in the bonds that the search named, those that leave, those bound to N, O or F before the step, and a gas's. Structures were converged on r²SCAN+rVV10's own forces, to 0.03 eV/Å unless a doubt says otherwise, by our optimiser, in which a learned potential only chooses the next point. Each energy is then a single point from a fresh start, with its total moment held at a whole number. Where a closed shell on a slab had orbitals that polarise easily, or a narrow gap, a start with opposed moments was tried too, and a triplet if that won, if the gap was narrow or, in r²SCAN+rVV10, if one atom had filled and empty levels close together. A molecule with a small gap was tried at other total moments. Other methods began from r²SCAN+rVV10's moments, and on a slab kept an open shell's total. The lowest state is given, and that search can miss a lower one. The values in HSE06-D3(BJ), rev-vdW-DF2 and RPBE are such single points on r²SCAN+rVV10's structures, and not those methods' own minima or saddles. RPBE has no dispersion term, so can put a state that dispersion binds, as it does a large adsorbed molecule, far too high. Short launches in RPBE start each run, seed its spins, and print the charges of r²SCAN+rVV10's orbitals, which they then hold still. Their energies and forces, of which VASP can warn, aren't used. HSE06's exact exchange is on VASP's coarser grid (PRECFOCK = Fast), which by an estimate puts about 1% of such cases off by 0.02 to 0.05 eV, or over 10% of a small value.", "search": "Paths were searched with the potential PET-MAD (PET-MAD-S 1.6, learned from r²SCAN without spin), with D3(BJ) added. From 1 choice of reacting atoms it relaxed 80 poses with the bonds half made, tried to climb from 6 of them to saddles, and drove the bonds from 26 other starts, and found 0 paths. A path, or another reaction altogether, may exist. Beside those counts, a second search from 28 new starts, with another learned potential, offered DFT no further path. Paths that begin after some other reaction were refused. That was so for 6 of the first search's tries, so another reaction may come first. The lowest product was also sought by a second search, from new starts. A further try sought open lines along which to lead the etchant to the bond, but none looked promising in PET-MAD, so DFT followed none.", "zero_point_terms": "They are harmonic, from the vibrations of 15 atoms at and around the reacting bonds, with all the others held. DFT's are from central differences of 0.03 Å, which soften the turning of an X–H, so that a free H₂'s or HF's reads up to about 200i cm⁻¹. "}, "known_errors": ["Where 17 saddles from the same search were set against experiments, mostly for small molecules on silicon and metals, r²SCAN+rVV10's energy from the gas was off by 0.38 eV on average (70% of their mean size), and too low in 16. Against seven measured activation energies of eliminations from silanes, halodisilanes and germanes in the gas, r²SCAN+rVV10 with zero-point terms was off by 0.18 eV on average (8%), and missed our mark on the changes between like reactions (0.28 eV off, or about 100% of their mean size). On those molecules ωB97M-V (7%) and CCSD(T) (5%) met our marks. The highest step of one atom's removal didn't predict the measured activation energies of eight whole etches of Si and SiO₂, and missed our mark. Three of those, all by halogens or their atoms, had a stage for which no path to a stable product was found, and the other five were off by 0.8 eV on average (about 80%). These checks, and any counts of repeated searches, are from calculations in our DFT code, another code. The quickest 26 of 28 steps that were searched afresh in both codes had the same sort of outcome, though in one a search found only a part of the path. Their r²SCAN+rVV10 barriers and other energies differed by a mean 0.018 eV (under 2%), and by at most 0.05 eV but for two reaction energies (0.13 and 0.28 eV), whose searches probably found different products. The other 2 weren't compared.", "In a random 44 steps with a whole barrier, a harder search from another seed moved that by a mean 0.04 eV (3%), and lowered no highest saddle by over 0.05 eV, but in two it found only a barrier 0.3 or 0.5 eV (5 or 48%) higher. Of eight with a partial or stray path, it lowered one by 1.05 eV (75% of those barriers' mean). Of 11 with no barrier, it gave a saddle in one. ", "Energies are electronic ones, extrapolated to no smearing, with no zero-point, thermal or entropy terms and no spin–orbit coupling. They hold for this slab and coverage, and the slab's size wasn't varied for this case."], "doubts": ["In this step both of the molecule's halves form new bonds. A step in which one atom is taken and the rest escapes as a radical wasn't searched, and may be easier."], "reacting_bonds": {"mechanism_searched": "The reacting Ge atom gains Br, and the Ge atom from which it parts gains Br.", "where_the_product's_search_began": "directly", "bonds_to_form": ["Ge72–Br76", "Ge46–Br77"], "bonds_to_break": ["Br76–Br77", "Ge72–Ge46"]}, "outcome": "No path for this step was found, so the barrier is unknown. The search ended thus: “The search with the potential found no path.” The product is the lowest that a separate search with the potential found, relaxed by DFT.", "values": [{"quantity": "barrier", "definition": "No path was found.", "eV": null}, {"quantity": "reaction energy", "definition": "The energy of the products apart less that of the reactants apart. It's negative where the step releases energy.", "eV": {"r²SCAN+rVV10": -1.69, "HSE06-D3(BJ)": -1.41, "rev-vdW-DF2": -1.44, "RPBE": -1.96}, "agreement": "The slab's 3 methods with dispersion agree on the sign, and span 0.28 eV, or 17% of r²SCAN+rVV10's value. RPBE, without dispersion, has the same sign as r²SCAN+rVV10.", "zero_point_term_to_add_eV": {"r²SCAN+rVV10": 0.01}}], "states": {"about": "All of these are r²SCAN+rVV10's, unless a key names another method. An atom's number is its place in the cell, and a bonded neighbour is any atom within about 1.3 times the sum of the covalent radii, which at a saddle can be a mere contact. Stiff vibrations are the harmonic ones above 1300 cm⁻¹, of the atoms around the reacting bonds alone. A slab's gap and edges are those of the whole thin slab at its k-points, surface states and underside included, so they aren't the material's own. Those points omit Γ, so they can overstate even the slab's gap, and serve only to compare states. Where a molecule has no bound empty level, its LUMO is a state of its box. The dipole is the whole cell's, and is positive where its positive end is on top. Bader's charges are left out where their basins were doubtful, and on a slab with covalent bonds between like atoms, where their signs can mislead. Hirshfeld's are on another scale, and are usually several times smaller. ", "in_order": [{"state": "the surface before the step", "is": "a minimum", "lengths_Å": {"Ge72–Ge46": 2.46}, "stiff_vibrations_per_cm": [2099], "bonded_neighbours_Å": {"Ge46": "Ge39 2.45, Ge40 2.45, Ge37 2.45, Ge72 2.46", "Ge72": "Br75 2.32, Br73 2.32, Br74 2.32, Ge46 2.46"}, "hirshfeld_charges_e": {"Ge46": 0.01, "Ge72": 0.24}, "gap_eV": {"r²SCAN+rVV10": 1.49, "HSE06-D3(BJ)": 1.82}, "band_edges_from_the_vacuum_eV": {"r²SCAN+rVV10": {"highest_filled": -5.29, "lowest_empty": -3.8}, "HSE06-D3(BJ)": {"highest_filled": -5.46, "lowest_empty": -3.64}}, "dipole_e_Å": -0.41}, {"state": "the arriving gas", "is": "a molecule of Br₂", "lengths_Å": {"Br76–Br77": 2.29}, "bonded_neighbours_Å": {"Br76": "Br77 2.29", "Br77": "Br76 2.29"}, "hirshfeld_charges_e": {"Br76": 0.0, "Br77": 0.0}, "homo_lumo_gap_eV": {"r²SCAN+rVV10": 2.64, "HSE06-D3(BJ)": 3.7}}, {"state": "the surface after the step", "is": "a minimum", "lengths_Å": {"Ge46–Br77": 2.35}, "stiff_vibrations_per_cm": [2075], "bonded_neighbours_Å": {"Ge46": "Br77 2.35, Ge39 2.44, Ge40 2.44, Ge37 2.44", "Br77": "Ge46 2.35"}, "hirshfeld_charges_e": {"Ge46": 0.08, "Br77": -0.13}, "gap_eV": {"r²SCAN+rVV10": 1.49, "HSE06-D3(BJ)": 1.82}, "band_edges_from_the_vacuum_eV": {"r²SCAN+rVV10": {"highest_filled": -4.98, "lowest_empty": -3.49}, "HSE06-D3(BJ)": {"highest_filled": -5.16, "lowest_empty": -3.34}}, "dipole_e_Å": -0.2}, {"state": "the leaving gas", "is": "a molecule of GeBr₄", "lengths_Å": {"Ge72–Br76": 2.28}, "bonded_neighbours_Å": {"Ge72": "Br73 2.28, Br76 2.28, Br75 2.28, Br74 2.28", "Br76": "Ge72 2.28"}, "hirshfeld_charges_e": {"Ge72": 0.31, "Br76": -0.08}, "homo_lumo_gap_eV": {"r²SCAN+rVV10": 3.99, "HSE06-D3(BJ)": 4.89}}]}, "structures": {"about": "Positions in Å of the reacting groups and the atoms that hold them, with the vacuum along +z. The minima and saddles are r²SCAN+rVV10's. The slab is periodic in its plane, so two bonded atoms may be printed a cell apart.", "the surface before the step": "Ge37 1.98 8.10 14.08; Ge39 4.01 4.58 14.08; Ge40 6.04 8.09 14.09; Ge46 4.01 6.92 14.79; Ge72 4.01 6.92 17.25; Br73 5.86 5.84 18.17; Br74 4.02 9.05 18.17; Br75 2.16 5.85 18.17", "the surface after the step": "Ge37 1.98 8.10 14.05; Ge39 4.00 4.59 14.05; Ge40 6.02 8.09 14.06; Ge46 4.00 6.93 14.76; Br77 4.01 6.91 17.12"}, "run_times": ["relaxations with the learned potential PET-MAD and D3(BJ) (75 atoms): 41 s on 8 vCPUs (Intel Xeon).", "r²SCAN+rVV10 relaxation in VASP, with the learned potential PET-MAD choosing the steps (75 atoms): 1,130 s on 16 vCPUs (AMD EPYC).", "r²SCAN+rVV10 single point in VASP, after a rough start in RPBE, 14 runs (72 to 77 atoms): 281 to 2,448 s each on 32 vCPUs (AMD EPYC, Intel Xeon).", "r²SCAN+rVV10 relaxation in VASP, with the learned potential PET-MAD choosing the steps, 11 runs (72 to 77 atoms): 373 to 3,525 s each on 32 vCPUs (AMD EPYC, Intel Xeon).", "search for the step's paths with the learned potential PET-MAD and D3(BJ), 2 runs (77 atoms): 478 to 2,068 s each on 16 vCPUs (Intel Xeon).", "starts for a second search with the learned potential PET-MAD and D3(BJ), 2 runs (77 atoms): 191 to 237 s each on 8 vCPUs (AMD EPYC, Intel Xeon).", "searches for saddles and their ends with a learned potential, and not DFT, 2 runs (77 atoms): 13 to 95 s each on one shared H100.", "search for the lowest product with the learned potential PET-MAD and D3(BJ) (77 atoms): 75 s on 16 vCPUs (Intel Xeon).", "r²SCAN+rVV10 relaxation of a molecule in VASP, with the learned potential PET-MAD choosing the steps, 3 runs (2 to 5 atoms): 113 to 223 s each on 8 vCPUs (AMD EPYC, Intel Xeon).", "r²SCAN+rVV10 single point of a molecule in VASP, after a rough start in RPBE, 3 runs (2 to 5 atoms): 199 to 624 s each on 8 vCPUs (AMD EPYC, Intel Xeon).", "first guesses at the step's saddles with the learned potential PET-MAD and D3(BJ) (77 atoms): 166 s on 16 vCPUs (Intel Xeon).", "relaxations with a learned potential, and not DFT (72 atoms): 5 s on one shared H100.", "checks of the proposed structures with the learned potential PET-MAD and D3(BJ) (77 atoms): 24 s on 8 vCPUs (AMD EPYC).", "rev-vdW-DF2 single point of a molecule in VASP, after a rough start in RPBE, 2 runs (2 to 5 atoms): 129 to 1,424 s each on 8 vCPUs (AMD EPYC, Intel Xeon).", "RPBE single point of a molecule in VASP, after a rough start in RPBE, 2 runs (2 to 5 atoms): 41 to 283 s each on 8 vCPUs (AMD EPYC).", "HSE06-D3(BJ) single point of a molecule in VASP, after a rough start in RPBE, 2 runs (2 to 5 atoms): 43 to 54 s each on 8 vCPUs (AMD EPYC, Intel Xeon).", "rev-vdW-DF2 single point in VASP, after a rough start in RPBE, 6 runs (72 to 77 atoms): 232 to 1,053 s each on 16 vCPUs (AMD EPYC, Intel Xeon).", "RPBE single point in VASP, after a rough start in RPBE, 6 runs (72 to 77 atoms): 164 to 659 s each on 16 vCPUs (AMD EPYC, Intel Xeon).", "HSE06-D3(BJ) single point in VASP, after a rough start in RPBE, 6 runs (72 to 77 atoms): 657 to 6,244 s each on 32 vCPUs (AMD EPYC, Intel Xeon).", "r²SCAN+rVV10 force constants by finite differences in VASP, 6 runs (72 to 77 atoms): 4,547 to 14,224 s each on 32 vCPUs (AMD EPYC, Intel Xeon).", "r²SCAN+rVV10 force constants by finite differences in VASP, 2 runs (2 to 5 atoms): 281 to 904 s each on 8 vCPUs (AMD EPYC).", "single points on a second search's paths with the learned potential PET-MAD and D3(BJ) (77 atoms): 36 s on 4 vCPUs (Intel Xeon).", "r²SCAN+rVV10 search for saddles and their ends in VASP, with the learned potential PET-MAD choosing the steps (77 atoms): 47,272 s on 32 vCPUs (AMD EPYC).", "search for open lines to the bond with the learned potential PET-MAD and D3(BJ) (77 atoms): 376 s on 16 vCPUs (Intel Xeon)."]}